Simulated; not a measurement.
{"fragment": "SiHI2", "formula": "SiHI2", "covered_by": "CH3*, 6 in the cell, or 3.8 a nm²", "face": "PtSi(011)", "about": "Part of a network of reactions for the thermal atomic layer deposition of PtSi on itself. The slab was cut from the crystal at rev-vdW-DF2's lattice (a = 5.657, b = 3.626, c = 5.967 Å), and is 8.2 Å thick, with its lowest 50% of atoms held and Si outermost. In rev-vdW-DF2 it had the lowest surface energy of 37 endings of 9 low-index faces that aren't polar, each in its smallest cell, at chemical potentials midway between those of the film's equilibria with its two neighbouring solids. In rev-vdW-DF2's tests of this slab with Cl, CO and an adatom, a finer k-mesh than the energies' moved an energy of adsorption by up to 0.02 eV (1.4%), and more held layers by 0.11 eV (9.7%), where the percentages are of those energies' mean size.", "method": "Plane-wave PAW DFT in our DFT code. rev-vdW-DF2 made the structures and vibrations, from starts that learned potentials proposed, and r²SCAN+rVV10, optB88-vdW and RPBE are single points on those structures. optB88-vdW is close kin to rev-vdW-DF2, so their agreement shows little. RPBE has no dispersion, so it binds large fragments too weakly, to the slab and to each other. A star marks what is adsorbed. Energies are electronic, with no zero-point energy unless they say so. PET-MAD ran with D3 dispersion. The slab is Pt48Si48, with its lowest 48 atoms held, in a cell of 1.58 nm² by 25 Å, with a dipole correction. Its k-mesh is 2×2 shifted for structures and 2×2 shifted for energies, which are extrapolated from a Gaussian smearing of 0.2 eV. Each energy had a search for lower electronic states. rev-vdW-DF2's also tested for a magnet, and the other methods have spin only where it found one. In a bond or a structure the slab's atoms are marked (s) and the layer's (l), and z is from the slab's highest atom under the layer alone. Atoms count as bonded within 1.22 times the sum of their covalent radii plus 0.1 Å, and hollows of different stacking aren't told apart. Wavenumbers are with the slab held still, so by the reduced mass the stretch of a bond to one of its atoms is too low, by up to about half where that atom is much the lighter. The layer is held still too, so the stretch of a heavy atom's bond to one of its light atoms can be several times too low. The layer's copies are spectators, and whatever the equation names is added to them. Every structure has that same count, which stay whole on the slab but are arranged anew, and its energy is taken against the layer alone, as its own search arranged it, which needn't be the lowest way. What is added can squeeze the spectators into the rest of a small cell, which can cost more than on a wide face at this coverage. Only a metal atom that is added, bare or in a complex, may bond to spectators, and not if one of its ligands is their like. Any other bond to one counts as another species, and so as another step. Whether such a layer would form, or last at a process's temperature, isn't tested here.", "the_layer_alone_in_rev-vdW-DF2": {"copies_by_their_bonds": {"C to 1 Si": 6}}, "known_errors": ["Against 9 binding energies of H, O and small molecules on Ru, Rh and Ir, derived from measurements, the mean absolute error was 0.33 eV (29% of the mean size) in rev-vdW-DF2, 0.49 (43%) in r²SCAN+rVV10, 0.33 (29%) in optB88-vdW and 0.29 (25%) in RPBE. In rev-vdW-DF2, all of them were too strong. RPBE's error is mostly that of NH₃ and two alkanes, which it binds too weakly or not at all. In rev-vdW-DF2, 7 differences between them of over 0.2 eV (0.61 on average) were 25% off, and 100% had the right sign. So rev-vdW-DF2 missed our pass mark (0.2 eV and 25%, with differences under 50% off and 85% right in sign). Trends between faces are barely tested. No measured case had a halogen, a precursor or a large ligand, or was on Mo or a compound.", "That check is of clean faces. Among spectators only two values were checked, water's binding among O on Ru and CO's barrier to burning among O on Rh (with 0.44 of a layer, against the measured 0.5), and the mean absolute error was 0.18 eV (20% of the mean size) in rev-vdW-DF2, 0.33 (37%) in r²SCAN+rVV10, 0.18 (21%) in optB88-vdW and 0.27 (30%) in RPBE. These are too few for a pass.", "A lower arrangement may exist. A fragment that is no step's reactant has seldom had such a start.", "Of 161 random states and tops on covered faces, a search twice as long from another seed found one lower by over 0.1 eV for 29 (18%), by 1.12 eV at most, and only a higher one for 25. It found one for 1 of the 2 that had none.", "In 14 random cases with no spin in the narrower cells, VASP's r²SCAN+rVV10 gave the saddles' heights over their two ends within 0.008 eV of this program's on average (1.0% of their mean size), and 0.04 eV at worst."], "search": "The learned potential PET-MAD relaxed 64 starts, and then 32 changes to the lowest. Some were set aside, as it broke up (12 starts); a spectator rose out of contact with the slab (1 start). Another learned potential relaxed the lowest again. DFT relaxed 5 of the proposed structures.", "reaction": "2 HI(g) + SiH4(g) → SiHI2* + 2.5 H2(g)", "its_energy_eV": {"covered": {"rev-vdW-DF2": -2.65, "r²SCAN+rVV10": -2.87, "optB88-vdW": -2.75, "RPBE": -1.62, "range": "1.25 eV, 51% of their mean size (0.22 eV without RPBE)", "signs": "agree"}, "clean": {"rev-vdW-DF2": -2.64, "r²SCAN+rVV10": -2.86, "optB88-vdW": -2.72, "RPBE": -1.85}}, "rise_from_the_clean_face_eV": {"rev-vdW-DF2": 0.0, "r²SCAN+rVV10": -0.01, "optB88-vdW": -0.03, "RPBE": 0.24, "range": "0.27 eV, of values near zero (0.03 eV without RPBE)", "signs": "too near zero to tell"}, "in_rev-vdW-DF2": {"bonded": "Si to 1 Si", "bonded_on_the_clean_face": "Si to 1 Si", "bonds_to_the_slab_Å": {"Si2–Si(s)": [2.35]}, "own_bonds_Å": {"I1–Si2": 2.52, "Si2–H3": 1.49, "Si2–I4": 2.48}, "bader_charge_e": -0.19, "bader_charges_e": {"I1": -0.43, "Si2": 1.34, "H3": -0.62, "I4": -0.48}, "work_function_eV": {"the_layer_alone": 4.23, "with_it": 4.34}, "wavenumbers_cm-1": "17 24 28 47 59 92 232 327 357 649 680 2135", "to_the_nearest_spectators_Å": ["H3–H(l) 2.50", "I4–H(l) 3.19", "I4–H(l) 3.24"], "structure_Å": "I1 0.00 0.00 2.99; Si2 2.00 1.34 2.25; H3 1.81 2.61 3.02; I4 4.05 0.31 3.17; Si(s) 1.97 1.61 -0.09; H(l) 3.32 4.51 2.43; H(l) 6.65 1.82 2.11; H(l) 3.63 -2.69 2.05"}, "run_times": ["a search for a fragment's layers with the learned potential PET-MAD (176 atoms): 6,573 s on 16 vCPUs (AMD EPYC).", "anneals by molecular dynamics, and relaxations with a learned potential, and not DFT (120 atoms): 118 s on one shared H100.", "relaxations with a learned potential, and not DFT, 2 runs (120 to 124 atoms): 1 to 2 s each on one shared H100.", "rev-vdW-DF2 relaxation of a slab in our DFT code, 9 runs (120 to 124 atoms): 210 to 786 s each on 16 vCPUs (AMD EPYC, Intel Xeon).", "rev-vdW-DF2 single point on a slab in our DFT code, with a search for lower electronic states, 3 runs (120 to 124 atoms): 105 to 474 s each on 16 vCPUs (AMD EPYC, Intel Xeon).", "a search for a fragment's poses with the learned potential PET-MAD (100 atoms): 682 s on 16 vCPUs (AMD EPYC).", "a search for a fragment's poses among spectators with the learned potential PET-MAD (124 atoms): 464 s on 16 vCPUs (AMD EPYC).", "r²SCAN+rVV10 single point on a slab in our DFT code, with a search for lower electronic states, 2 runs (120 to 124 atoms): 239 to 282 s each on 16 vCPUs (AMD EPYC, Intel Xeon).", "optB88-vdW single point on a slab in our DFT code, with a search for lower electronic states, 2 runs (120 to 124 atoms): 52 to 70 s each on 16 vCPUs (AMD EPYC).", "RPBE single point on a slab in our DFT code, with a search for lower electronic states, 2 runs (120 to 124 atoms): 45 to 81 s each on 16 vCPUs (AMD EPYC, Intel Xeon).", "rev-vdW-DF2 force constants of an adsorbate by finite differences in our DFT code (124 atoms): 1,387 s on 16 vCPUs (Intel Xeon)."]}